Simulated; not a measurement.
{"formula": "Mo2AlSi3", "space_group": "P4mm", "property": "electric field gradients and quadrupole couplings", "method": {"name": "r²SCAN", "program": "dft", "known_error": "In our tests on 74 crystals, 83 quadrupole couplings of various elements lay typically 10% from the measured ones, and within 25% four times in five, though small ones can be far off."}, "notes": ["The gradients are for atoms at rest. Vzz is the tensor's principal value of largest size. A coupling is the size of eQVzz/h, for the isotope's tabulated quadrupole moment Q (Stone, IAEA, INDC(NDS)-0833, 2021). A site's number counts its element's sites in the structure's order."], "structure": {"cell": {"a": 3.201, "c": 8.073}, "sites": [["Mo", "1a", 0, 0, 0], ["Mo", "1b", 0.5, 0.5, 0.4823], ["Al", "1a", 0, 0, 0.6623], ["Si", "1a", 0, 0, 0.3304], ["Si", "1b", 0.5, 0.5, 0.1617], ["Si", "1b", 0.5, 0.5, 0.8328]], "relaxed_in": "r²SCAN", "starting_structure": "a calculated one, made by putting other elements into a structure from the Materials Project or the Crystallography Open Database and relaxing it with the learned potential PET-OMat"}, "values": {"sites": {"Mo1": {"Vzz_1e21_V_per_m2": -9.4, "asymmetry": 0.0, "isotope": "95Mo", "quadrupole_coupling_size_MHz": 5.0, "highest_NQR_line_MHz": 1.5}, "Mo2": {"Vzz_1e21_V_per_m2": -0.89, "asymmetry": 0.0, "isotope": "95Mo", "quadrupole_coupling_size_MHz": 0.472, "highest_NQR_line_MHz": 0.142}, "Al": {"Vzz_1e21_V_per_m2": -1.77, "asymmetry": 0.0, "Vzz_axis": "along c (along its bonds to Mo and Si)", "isotope": "27Al", "quadrupole_coupling_size_MHz": 6.28, "highest_NQR_line_MHz": 1.88}, "Si1": {"Vzz_1e21_V_per_m2": -0.95, "asymmetry": 0.0}, "Si2": {"Vzz_1e21_V_per_m2": -1.81, "asymmetry": 0.0}, "Si3": {"Vzz_1e21_V_per_m2": -0.27, "asymmetry": 0.0}}}, "ground_state": {"method": "r²SCAN", "program": "dft", "energy_above_hull_meV_per_atom": 38, "magnetic_order": "none"}, "notes_on_the_results": {"notes": ["By Löwdin's projections, Al's p orbital along the axis of Vzz holds 0.79 electrons, and the two across it 0.70 each on average. These counts move charge from anions to cations, so they compare only between sites with like neighbours, and to about 0.03 electron. In our tests an imbalance of under 0.2 electron followed the gradient poorly.", "At Mo1, Mo2, Si1, Si2 and Si3, a coarser mesh of k-points may change the gradient by up to a quarter, or by 0.04 × 10²¹ V/m² where it is small.", "The remaining notes are on the crystal's structure and ground state.", "The crystal lies 38 meV per atom above another structure of this formula, one built by analogy with a form of Mo₂AlGe₃, in space group P1."]}, "run_times": {"this_property": ["r²SCAN single point with electric field gradients (6 atoms, 4,536 k-points): 9 s on 16 vCPUs (AMD EPYC).", "r²SCAN single point with electric field gradients (6 atoms, 2,250 k-points): 17 s on 4 vCPUs (AMD EPYC).", "r²SCAN single point (6 atoms, 1,014 k-points): 10 s on 4 vCPUs (AMD EPYC).", "Together these used 4.2 vCPU-minutes."]}}